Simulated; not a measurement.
{"formula": "Fr2TeO2F4", "space_group": "C2/m", "property": "refractive index and optical absorption", "method": {"name": "r²SCAN by independent particles, moved to HSE06's gap, without excitons, local fields, phonons or spin–orbit coupling", "program": "dft", "known_error": "In our tests on 54 crystals with direct gaps over 1.2 eV, it missed the refractive index measured below the gap by 3% on average, while Abbe numbers were about a quarter too high, and absorption near the edge was often only half the measured."}, "notes": ["If p, d or f levels of Te form a band edge, spin–orbit coupling mixes them, which can brighten a weak or forbidden transition, though not one that parity forbids, and can shrink the spread between polarisations.", "The remaining notes are on the crystal's structure and ground state.", "Nearly all the compounds of Fr from which the hull is built are copies of like elements' compounds, so a missing competing phase is likelier than usual.", "The gap in r²SCAN is typically 20 to 30% too narrow, by our tests."], "values": {"refractive_index_at_long_wavelengths": 1.62, "electronic_permittivity": 2.61, "refractive_index_at_589_nm": 1.63, "refractive_index_at_589_nm_by_polarisation": {"at 28° from c": 1.59, "along b": 1.61, "at 31° from a": 1.69}, "birefringence_at_long_wavelengths": 0.09, "birefringence_at_589_nm": 0.096, "abbe_number": 58, "onset_of_direct_absorption_at_1_per_μm_eV": 5.45, "onset_above_band_gap_eV": 0.52, "onset_of_direct_absorption_at_10_per_μm_eV": 6.06, "direct_absorption_at_589_nm_per_μm": 0, "efficiency_of_an_ideal_solar_cell_0.5_μm_thick_by_direct_absorption_percent": 0.0}, "structure": {"cell": {"a": 11.179, "b": 6.45, "c": 5.135, "beta": 92.89}, "sites": [["Fr", "4i", 0.3239, 0, 0.6934], ["Te", "2a", 0, 0, 0], ["O", "4i", 0.1409, 0, 0.1872], ["F", "8j", 0.0622, 0.2193, 0.7799]], "relaxed_in": "r²SCAN", "starting_structure": "a guess, made by putting other elements into another crystal's structure, with its cell estimated from like compounds, by learned potentials and a fit to DFT's volumes"}, "ground_state": {"method": "r²SCAN", "program": "dft", "energy_above_hull_meV_per_atom": 0, "magnetic_order": "none"}, "notes_on_the_results": {"notes": ["Every transition is moved up by 1.19 eV, which makes the least direct gap 4.93 eV, as in HSE06. That is also its band gap.", "The transition across r²SCAN's least direct gap, at Γ, is forbidden or nearly so: its Kane energy 2|p|²/m is under 0.01 eV. The first transition at that point whose mean Kane energy is 1 eV or more lies 2.11 eV higher.", "Direct absorption that is under 1 per μm, but can still matter in a thick piece, begins at the least direct gap of 4.93 eV.", "Some polarisation reaches 1 per μm at 5.41 eV, and at 6.21 eV all of them do, a spread of 0.80 eV. The first polarisation lies along b and the last at 28° from a, 90° apart.", "Up to 12 eV, the mean ε₂, smoothed by 0.1 eV, has peaks of 0.75 at 6.2 eV, 2.9 at 8.0 eV, 1.6 at 8.9 eV and 2.2 at 10.8 eV.", "The onsets share the error of HSE06's gap. In our tests on crystals other than halides to which it gave 4 to 6 eV, HSE06 missed 14 measured band gaps by 0.4 eV on average, nearly always too narrow, and 28 edges of absorption by as much, either way."]}, "run_times": {"this_property": ["HSE06 single point with band energies (9 atoms, 30 k-points, bands at 5 k-points): 12 s on 16 vCPUs (Intel Xeon).", "r²SCAN single point with independent-particle optics, 2 runs (9 atoms, 90 k-points): 22 s (1 k-point for the optics, 20 empty bands) and 3.8 min (36 empty bands, k·p interpolation between the k-points) on 4 vCPUs (Intel Xeon).", "Together these used 20 vCPU-minutes."]}}